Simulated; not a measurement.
{"conductor": "Ti (hcp)", "boundary": "(10-16)[1-210] symmetric tilt boundary", "disorientation_deg": 34, "series": ["The resistance of grain boundaries in Ti (hcp): symmetric tilt about [1-210]", "The resistance of the (10-16)[1-210] symmetric tilt boundary in hcp conductors"], "method": "Landauer transmission at zero bias between two semi-infinite perfect crystals, from plane-wave PAW DFT in our DFT code, in r²SCAN, PBEsol and LDA, all on one structure. The junction's potential comes from a slab of 138 atoms, with about 15 Å or more of each crystal, k-points that span 38 Å or more, a Gaussian smearing of 0.1 eV and no search for lower electronic states. Each crystal's potential comes from a bulk run of its own. The plane waves fade out smoothly around 360 eV in r²SCAN, 330 eV in PBEsol and 360 eV in LDA. The conductance per area, G, is averaged over the electrons' energies at 300 K, with the atoms at rest, and is summed over 512 inequivalent k-points in r²SCAN, which the program refined. With G₁ and G₂ the perfect crystals' ballistic conductances, the specific resistance is 1/G − (1/G₁ + 1/G₂)/2, a formula that takes the arriving electrons' directions to be randomised. G is both spins' sum, as if they mixed freely in the crystals. 1 fΩ m² is 10⁻¹⁵ Ω m². In r²SCAN, PBEsol and LDA we left out the program's second self-consistent run, at 300 K and on refined k-points.", "structure_found_by": "The clean boundary is flat, ordered and at 0 K. 1,129 trials on interatomic potentials, ranked by the learned potential PET-MAD, proposed its forms. r²SCAN relaxed the best in a periodic bicrystal, whose boundaries are about 15 Å apart, and this is the lowest that ended soundly, or the simplest that ties with it. It was then set between two perfect crystals at r²SCAN's lattice, which were held at the offset of that bicrystal's grains, and r²SCAN relaxed the 21 Å between them again, in a slab with about 7 Å or more of each.", "tests": "On 15 ordered grain boundaries in 11 conductors, 25 Å of each crystal in the slab changed the resistance by at most 0.5%. Relaxing a region about 10 Å thicker around each of those boundaries changed its resistance by at most 2%. As a second code, SIESTA with TBtrans repeated 200 of our smaller ordered boundaries in PBEsol, on the same structures and by the same formula. Of those, 95 had a guest, and 183 were drawn at random. It gave no result on 2 more. Our DFT code's whole resistance differed from SIESTA's by a median 1.3%, and by at most 20%.", "lab_check": "This method missed its lab check. As a share of what measured polycrystals show for each boundary crossed, which is itself uncertain by up to twofold, the median resistance of clean coincidence boundaries was about 90% in Al, 20% in Cu and 20% in Ni. Against less certain measurements it was about 50% in Au and 80% in Mo. Aluminium's coherent twin resisted 9 times as much as in its one measurement, in each of two programs. Earlier studies by this method missed too, as real boundaries in bulk metals resisted more than the calculated ones.", "doubts": ["Some of these results are doubtful; see the notes after them."], "results": {"r²SCAN": {"specific_resistance_fOhm_m2": 2.23, "conductance_per_fOhm_m2": 0.2706, "perfect_crystal's_ballistic_conductance_per_fOhm_m2": 0.68, "percent_of_channels_reflected": 60.2, "specific_resistance_by_spin_fOhm_m2": {"up": 5.04, "down": 3.95}, "largest_moment_inside_each_crystal_muB": [0.11, 0.11], "program's_estimate_of_the_k_sum's_error_in_the_conductance_percent": 0.7}, "PBEsol": {"specific_resistance_fOhm_m2": 2.17, "conductance_per_fOhm_m2": 0.2794, "perfect_crystal's_ballistic_conductance_per_fOhm_m2": 0.708, "percent_of_channels_reflected": 60.6, "specific_resistance_by_spin_fOhm_m2": {"up": 4.33, "down": 4.33}, "program's_estimate_of_the_k_sum's_error_in_the_conductance_percent": 0.8}, "LDA": {"specific_resistance_fOhm_m2": 2.16, "conductance_per_fOhm_m2": 0.2813, "perfect_crystal's_ballistic_conductance_per_fOhm_m2": 0.715, "percent_of_channels_reflected": 60.7, "specific_resistance_by_spin_fOhm_m2": {"up": 4.31, "down": 4.31}, "program's_estimate_of_the_k_sum's_error_in_the_conductance_percent": 0.8}}, "range_across_methods_as_percent_of_their_mean": 3.2, "resistivity_that_one_such_boundary_across_a_line_every_10_nm_would_add_uOhm_cm": {"r²SCAN": 22.3, "PBEsol": 21.7, "LDA": 21.6}, "copper_calculated_likewise": {"boundary": "Σ5 (210)[001] symmetric tilt boundary", "specific_resistance_fOhm_m2": {"r²SCAN": 0.142, "PBEsol": 0.14, "LAK": 0.146}, "this_boundary's_over_that": {"r²SCAN": 16, "PBEsol": 15}}, "the_boundary": {"about": "In r²SCAN, for the clean boundary in the periodic bicrystal. A bond joins atoms within 3.52 Å. An atom is disturbed if its neighbours lie, as a root mean square, over a tenth of the shortest bond from their places in either grain.", "lattice_constants_A": [2.936, 2.936, 4.638], "energy_J_m2": 0.861, "excess_volume_A3_per_A2": 0.06, "repeat's_area_A2": 46.8, "the_boundary's_plane_is": "no mirror or glide plane", "disturbed_atoms_per_nm2": 29.9, "net_bonds_missing_per_nm2": 0.0, "shortest_distances_A": {"bicrystal": {"Ti–Ti": 2.61}, "bulk": {"Ti–Ti": 2.87}}}, "its_electrons": {"method": "r²SCAN", "percent_reflected_at_0.15_eV_below_the_Fermi_level_at_it_and_0.15_eV_above": [63, 60, 64], "least_and_most_moment_muB": {"Ti": [-0.11, 0.4]}}, "structure": {"repeat_in_the_plane_A": [[2.9357, 0.0, 0.0], [0.0, 15.944, 0.0]], "lower_crystal": {"fills_the_heights_below_A": 4.469, "vectors_A": [[-2.9357, 0.0, 0.0], [0.0, -15.944, 0.0], [1.4679, 2.4324, 0.7396]], "atoms_A": [["Ti", -0.593, 14.997, 4.715], ["Ti", 0.875, 15.133, 7.181]]}, "atoms_between_A": [["Ti", 2.347, 14.998, 4.734], ["Ti", 2.342, 7.846, 4.954], ["Ti", 0.873, 1.478, 5.461], ["Ti", 0.872, 10.27, 5.707], ["Ti", 2.341, 3.909, 6.19], ["Ti", 2.337, 12.713, 6.435], ["Ti", 0.872, 6.35, 6.913], ["Ti", 0.884, 15.122, 7.211], ["Ti", 2.339, 8.784, 7.692], ["Ti", 2.34, 1.608, 7.919], ["Ti", 0.862, 11.232, 8.37], ["Ti", 0.871, 4.043, 8.631], ["Ti", 2.373, 13.664, 9.223], ["Ti", 2.34, 6.514, 9.347], ["Ti", 0.867, 0.122, 9.926], ["Ti", 0.87, 8.853, 10.165], ["Ti", 2.327, 2.558, 10.631], ["Ti", 2.311, 11.423, 10.809], ["Ti", 0.874, 5.001, 11.268], ["Ti", 0.97, 13.732, 11.768], ["Ti", 2.347, 7.406, 12.348], ["Ti", 2.341, 0.246, 12.394], ["Ti", 0.819, 9.873, 12.567], ["Ti", 0.841, 2.713, 13.061], ["Ti", 2.345, 5.022, 13.567], ["Ti", 2.605, 12.088, 13.759], ["Ti", 0.771, 14.758, 14.492], ["Ti", 2.122, 9.242, 14.74], ["Ti", 2.282, 1.27, 14.968], ["Ti", 0.696, 6.786, 15.216], ["Ti", 1.798, 4.116, 15.949], ["Ti", 2.058, 12.994, 16.141], ["Ti", 0.627, 10.685, 16.647], ["Ti", 0.649, 1.901, 17.142], ["Ti", 2.063, 8.218, 17.314], ["Ti", 2.057, 15.378, 17.36], ["Ti", 0.498, 5.76, 17.94], ["Ti", 0.594, 12.973, 18.44], ["Ti", 2.092, 3.451, 18.9], ["Ti", 2.076, 10.53, 19.078], ["Ti", 0.598, 0.881, 19.543], ["Ti", 0.601, 8.094, 19.782], ["Ti", 2.063, 14.486, 20.361], ["Ti", 2.031, 5.692, 20.486], ["Ti", 0.597, 12.015, 21.078], ["Ti", 0.606, 3.26, 21.338], ["Ti", 2.063, 9.58, 21.789], ["Ti", 2.065, 0.812, 22.017], ["Ti", 0.583, 7.149, 22.497], ["Ti", 0.596, 14.322, 22.795], ["Ti", 2.067, 4.741, 23.273], ["Ti", 2.063, 11.881, 23.518], ["Ti", 0.596, 2.298, 24.002], ["Ti", 0.595, 9.45, 24.247], ["Ti", 2.061, 15.818, 24.754], ["Ti", 2.057, 7.026, 24.974]], "upper_crystal": {"fills_the_heights_above_A": 25.24, "vectors_A": [[2.9357, 0.0, 0.0], [0.0, 15.944, 0.0], [-1.4679, -2.4324, 0.7396]], "atoms_A": [["Ti", 3.529, 0.947, 19.569], ["Ti", 2.061, 0.811, 22.035]]}}, "notes_on_the_results": {"doubts": ["In PBEsol and LDA: the program warned of lost moment."]}, "run_times": ["r²SCAN relaxation between two leads, in our DFT code (94 atoms): 4,150 s on 32 vCPUs (Intel Xeon).", "r²SCAN transmission in our DFT code (138 atoms): 328 s on one H100.", "PBEsol transmission in our DFT code (138 atoms): 254 s on one H100.", "LDA transmission in our DFT code (138 atoms): 221 s on one H100."]}